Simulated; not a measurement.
{"formula": "CsTmS2", "space_group": "R-3m", "property": "point defect", "of": {"defect": "S vacancy"}, "method": {"name": "HSE06 supercell at one k-point, with the atoms held where r²SCAN+rVV10 left them after a search in PBEsol, and corrected for its size", "program": "VASP 6.6.1, with our DFT code for the band gap and the permittivities, and pydefect 0.10.1 for the correction", "known_error": "Seven anion vacancies' levels were 0.5 eV from measured ones on average."}, "notes": ["Charges from +2 to 0 were calculated, in a supercell of 48 atoms whose images lie 11.5 Å apart. There, at one mean-value k-point, away from Γ, VASP relaxed six defect structures with PBEsol, and then, with r²SCAN+rVV10, the best at each charge that the defect held. A relaxation stops, often at its first step in the second functional, once it is predicted to gain under 4 meV more in the first or 8 meV in the second, and that gain is counted. One that runs out of steps may have up to 50 meV left. The size correction (after Kumagai and Oba) uses a static permittivity of 8.8 to 12.7 by axis.", "The remaining notes are on the crystal's structure and ground state.", "Tm is calculated as trivalent, with its 4f electrons held in the core, so their moment and levels are left out. Its PAW file is pslibrary's, regenerated with an added f projector that was set by agreement with VASP.", "Tm's empty 4f level may really lie below the conduction band, and narrow the gap.", "The gap in r²SCAN+rVV10 is usually too narrow, unless a real 4f level lies inside it."], "caution": "Some of these results are doubtful; see the notes after them.", "structure": {"cell": {"a": 3.995, "c": 23.999}, "sites": [["Cs", "3a", 0, 0, 0], ["Tm", "3b", 0, 0, 0.5], ["S", "6c", 0, 0, 0.2269]], "relaxed_in": "r²SCAN+rVV10", "starting_structure": "a calculated one from the Materials Project"}, "values": {"host_band_gap_eV": 3.0, "stable_charges": [2, 1, 0], "further_charges_may_be_stable": true, "transition_levels": [{"charges": "+2/+1", "above_valence_band_eV": 1.99, "below_conduction_band_eV": 1.01}, {"charges": "+1/0", "above_valence_band_eV": 2.9, "below_conduction_band_eV": 0.1}]}, "ground_state": {"method": "r²SCAN+rVV10", "program": "our DFT code", "energy_above_hull_meV_per_atom": 0, "magnetic_order_without_4f_moments": "none"}, "notes_on_the_results": {"notes": ["VASP then ran HSE06 on three of the defect's structures and on the perfect cell, with the atoms held. Those are the states that were stable in r²SCAN or might become so, and the hybrid hasn't tested any other charge. The valence-band top is the perfect cell's highest level, moved by r²SCAN's step from its k-point to the true top, and the gap of 3.0 eV is HSE06's by our DFT code. The 4f electrons of Tm are held in the core, so any band edge, level or trapping that they would bring is left out.", "As the Fermi level rises through the gap, the defect's charge goes from +2 to +1, then 0. (+2/+1) lies 1.99 eV above the valence-band top and 1.01 eV below the conduction-band bottom. (+1/0) lies 2.90 eV above the valence-band top and 0.10 eV below the conduction-band bottom. No negative state was found to be stable in the gap.", "Counting from the valence-band top, the study from r²SCAN+rVV10's energies, in the same gap, has (+2/+1) at 1.86 eV; (+1/0) at 2.88 eV.", "At a charge of +2, its 3 nearest Tm (at first 2.72 Å away) move about 0.3 Å outwards. At a charge of +1, with one unpaired electron and 77% of the atoms' spin on three Tm, its 3 nearest Tm (at first 2.72 Å away) move about 0.1 Å outwards. At a charge of 0, its 3 nearest Tm (at first 2.72 Å away) move by under 0.05 Å on average.", "No run was made at a negative charge, since the search stops where PBEsol shows no level of the defect's own for more electrons, so such a state isn't ruled out.", "HSE06 often makes so wide a gap too narrow, by a few tenths of an eV or, in the widest, by over 2 eV, so levels may lie further from one edge or both than is given, and one just inside the true gap may be missed.", "Another form of this crystal is 2 meV per atom lower, so this one may be unstable to a distortion that this supercell can't hold."]}, "run_times": {"this_property": ["Our DFT code, r²SCAN single point, 2 runs (4 atoms): 5 s (100 k-points) and 6 s (392 k-points) on 4 vCPUs (AMD EPYC).", "Our DFT code, r²SCAN single point with band energies, 3 runs (4 atoms): from 6 s (100 k-points, bands at 13 k-points) to 7 s (100 k-points, bands at 60 k-points) on 4 vCPUs (AMD EPYC), summing to 19 s.", "Our DFT code, HSE06 single point with band energies (4 atoms, 100 k-points, bands at 1 k-point): 16 s on 16 vCPUs (AMD EPYC).", "Our DFT code, r²SCAN DFPT Γ-point phonons, permittivity and Born charges with their ground state (4 atoms, 100 k-points, 240-point k-mesh for the field's response in a reduced basis, 1,600-point k-mesh for the sum of the electric susceptibility): 3.3 min on 4 vCPUs (AMD EPYC).", "pydefect, finite-size charge corrections, 8 runs: 2 to 3 s each on 4 vCPUs, summing to 18 s.", "Its runs, timed or not, include those on the perfect crystal, and the semilocal search for the defect's structures."]}}